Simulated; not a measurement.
{"formula": "CsTl2PaBr8", "space_group": "P2/m", "property": "band gap", "method": {"name": "HSE06, without phonons or spin–orbit coupling, but for the values that name the coupling", "program": "dft", "known_error": "In our three tests on gaps that end in an empty f level, HSE06 without spin–orbit coupling lay 0 to 1.1 eV above the measured optical gap."}, "notes": ["The change that spin–orbit coupling makes to the gap is from HSE06 made self-consistent with it.", "In our tests on five halides of Tl or Pb, HSE06's gap with the coupling was 0.4 to 1.0 eV narrower than the measured one.", "Coordinates of k are in the reciprocal axes of the conventional cell.", "The remaining notes are on the crystal's structure and ground state.", "Few compounds of Pa have been made, so a missing competing phase is likelier than usual."], "caution": "The crystal's structure or ground state is in some doubt; see the notes after the results.", "values": {"band_gap_eV": 2.17, "gap_type": "indirect, but nearly direct", "valence_top_at": "Γ", "conduction_bottom_at": "zone-boundary point k = (0.5, 0, −0.5)", "least_direct_gap_eV": 2.19, "least_direct_gap_at": "zone-boundary point k = (0.5, 0, −0.5)", "band_gap_with_spin_orbit_eV": 1.97, "gap_type_with_spin_orbit": "indirect", "least_direct_gap_with_spin_orbit_eV": 2.01}, "structure": {"cell": {"a": 6.29, "b": 10.359, "c": 7.573, "beta": 111.76}, "sites": [["Cs", "1a", 0, 0, 0], ["Tl", "2l", 0.5, 0.2198, 0.5], ["Pa", "1b", 0, 0.5, 0], ["Br", "2m", 0.6188, 0, 0.2861], ["Br", "2n", 0.4447, 0.5, 0.2261], ["Br", "4o", 0.0594, 0.31, 0.7732]], "relaxed_in": "r²SCAN+rVV10", "starting_structure": "a calculated one from the Alexandria database"}, "ground_state": {"method": "r²SCAN+rVV10", "program": "dft", "energy_above_hull_meV_per_atom": 82, "band_gap_eV": 1.19, "band_gap_with_spin_orbit_eV": 1.04, "magnetic_order": "none"}, "notes_on_the_results": {"notes": ["The remaining notes are on the crystal's structure and ground state.", "The crystal's relaxation moved far from the starting structure."]}, "run_times": {"this_property": ["HSE06 single point with band energies (12 atoms, 40 k-points, bands at 7 k-points): 3.0 min on 32 vCPUs (Intel Xeon).", "HSE06 single point with band energies (12 atoms, 12 k-points, bands at 2 k-points): 72 s on 16 vCPUs (Intel Xeon).", "HSE06+SOC single point with band energies (12 atoms, 12 k-points, bands at 2 k-points): 12 min on 16 vCPUs (Intel Xeon).", "Together these used 5.2 vCPU-hours."]}}